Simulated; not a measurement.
{"formula": "CmCrPo2O", "space_group": "C2/m", "property": "band gap", "method": {"name": "HSE06, without phonons or spin–orbit coupling", "program": "dft", "known_error": "In our tests HSE06 left no gap in two magnets that are measured to have one of about 1 eV or more."}, "notes": ["The calculation keeps the crystal's symmetry, so it could miss a gap that needs orbitals or charges to order, or atoms to pair.", "The remaining notes are on the crystal's structure and ground state.", "Nearly all the compounds of Cm and Po from which the hull is built are copies of like elements' compounds, so a missing competing phase is likelier than usual.", "r²SCAN can give a metal moments that are too large, or that the real one lacks, and can choose the wrong order."], "caution": "The crystal's structure or ground state is in some doubt; see the notes after the results.", "structure": {"cell": {"a": 12.149, "b": 4.069, "c": 9.745, "beta": 94.28}, "sites": [["Cm", "4i", 0.2098, 0, 0.3511], ["Cr", "2a", 0, 0, 0], ["Cr", "2d", 0, 0.5, 0.5], ["Po", "4i", 0.0605, 0, 0.7083], ["Po", "4i", 0.3499, 0, 0.9288], ["O", "4i", 0.336, 0, 0.5441]], "relaxed_in": "r²SCAN", "starting_structure": "a guess, made by putting other elements into another crystal's structure, with its cell estimated from like compounds, by learned potentials and a fit to DFT's volumes"}, "values": {"band_gap_eV": 0.0}, "ground_state": {"method": "r²SCAN", "program": "dft", "energy_above_hull_meV_per_atom": 108, "band_gap_eV": 0.0, "band_gap_with_spin_orbit_eV": 0.0, "magnetic_order": "antiferromagnetic", "kind_of_order_is_decided_in_this_method": false}, "notes_on_the_results": {"notes": ["The remaining notes are on the crystal's structure and ground state.", "The magnetic order is undecided, since the lowest states are too close to rank with confidence."]}, "run_times": {"this_property": ["HSE06 single point with band energies, 4 runs (20 atoms, 36 k-points, bands at 10 k-points, spin-polarised): 38 min to 9.8 h each on 32 vCPUs (Intel Xeon), summing to 19 h.", "PBEsol+U single point, 7 runs (20 atoms, 6 k-points, spin-polarised): 31 to 49 s each on 4 vCPUs (Intel Xeon), summing to 4.7 min.", "PBEsol+U search for the lowest filling of the orbitals (20 atoms, 6 k-points, spin-polarised, light settings): 3.0 min on 4 vCPUs (Intel Xeon).", "Together these used 621 vCPU-hours."]}}